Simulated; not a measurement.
{"formula": "C3H5N9", "space_group": "P-1", "property": "lattice thermal conductivity", "of": {"temperature_K": 300}, "method": {"name": "the phonons' Boltzmann equation with three-phonon, four-phonon and isotope scattering, and wave-like tunnelling between branches, on forces from r²SCAN+rVV10", "program": "The DFT code, phono3py 4.13 and FourPhonon 1.3, with our own scripts for the force constants", "known_error": "In our tests near 300 K, some in PBEsol, crystals that were too anharmonic for this method or had imaginary modes came out at 0.3 to 4 times the measured value."}, "notes": ["An element's sites are numbered in the order in which the structure lists them.", "Wavevectors q are in the reciprocal axes of the conventional cell.", "The remaining notes are on the crystal's structure and ground state.", "In a crystal of molecules, the gap in r²SCAN+rVV10 was typically 35 to 45% narrower than by G₀W₀ in our tests."], "caution": "Some of these results are doubtful; see the notes after them.", "values": {"conductivity_W_per_m_K": null}, "structure": {"cell": {"a": 4.883, "b": 5.846, "c": 11.755, "alpha": 99.2, "beta": 88.46, "gamma": 104.51}, "sites": [["C", "2i", 0.0083, 0.1161, 0.1599], ["C", "2i", 0.176, 0.9598, 0.3848], ["C", "2i", 0.1888, 0.0065, 0.7568], ["H", "2i", 0.2431, 0.7107, 0.9298], ["H", "2i", 0.2112, 0.3185, 0.3966], ["H", "2i", 0.2751, 0.8757, 0.6996], ["H", "2i", 0.3666, 0.1393, 0.8015], ["H", "2i", 0.4503, 0.2292, 0.483], ["N", "2i", 0.0437, 0.1293, 0.6908], ["N", "2i", 0.0525, 0.75, 0.9135], ["N", "2i", 0.0807, 0.5767, 0.3547], ["N", "2i", 0.0979, 0.3723, 0.7084], ["N", "2i", 0.1823, 0.3377, 0.0305], ["N", "2i", 0.2559, 0.7737, 0.4136], ["N", "2i", 0.2786, 0.1177, 0.1497], ["N", "2i", 0.2894, 0.1895, 0.4233], ["N", "2i", 0.3783, 0.2565, 0.0694]], "relaxed_in": "r²SCAN+rVV10", "starting_structure": "a measured one from the Crystallography Open Database"}, "ground_state": {"method": "r²SCAN+rVV10", "program": "dft", "energy_above_hull_meV_per_atom": 284, "magnetic_order": "none"}, "notes_on_the_results": {"notes": ["The conductivity isn't settled, since the calculation gives its phonons a mean width of 20.9% of their frequencies, counting none as over 100%, which is too wide for the method, whose limit is 8%. That width may be the method's error, since the crystal has stiff bonds, with phonons up to 3401 cm⁻¹, and where such bonds swing, as in a molecular ion, this method can overstate four-phonon scattering. Without four-phonon scattering, whose calculated rates are unsure once they are so high, the mean width would be 2.5%. The fitted force constants give no imaginary phonon.", "Much of the heat would pass by tunnelling between modes, which this method overestimates in a crystal of weakly bound layers, chains or molecules. The solution itself came to 1.33 W/(m K), as a mean over directions. That and the figures below may be far off, and count as no values. In our tests, crystals that were too anharmonic mostly came out at 0.4 to 0.9 times their measured conductivities, but CuI at 4 times. The force constants were fitted to the forces in 142 randomly displaced supercells, with Born charges found by perturbation theory with r²SCAN.", "By direction, the solution came to 1.59 W/(m K) along a, 1.38 along b and 1.06 along c, and its principal values are 0.83, 1.35 and 1.79. The lowest lies 28° from the normal to a and b. The lowest isn't settled, since much of it is tunnelling between modes, which this method overestimates across weakly bound layers or chains. The middle principal value, 1.35, may be too high, since 76% of it is tunnelling between modes, which this method overestimates across weakly bound chains or molecules.", "The heat capacity is 1.67 MJ/(m³ K). In displacements as large as classical thermal motion's, the cubic forces are 10% of the harmonic ones. The strongest bonds set that figure, which says little of a loosely held atom. Over all the modes, most of which carry little heat, the phonons' widths are on average 20.9% of their frequencies, and would be 2.5% without four-phonon scattering. Four-phonon collisions make 43% of the scattering of those that carry the heat.", "Half of the heat is carried by phonons below 47 cm⁻¹, and nine tenths below 178, in a spectrum that reaches 3401 and whose widest gap runs from 1708 to 2981. Half is carried by free paths of over 3.5 nm, in modes that hold 1.2% of the heat capacity. Half is carried by phonons that are faster than 2.2 km/s, and half by those that live longer than 1.7 ps. These medians follow whichever modes still carry the heat, so more scattering can raise them.", "By frequency, in steps of 20 cm⁻¹ from zero, the shares of the heat are 8, 37, 19, 8, 7, 4, 4, 1, 4 and 4%, with 5% above 200. By branch, counted from the lowest at each wavevector, the first 6 carry 20, 19, 17, 7, 8 and 3%, and the other 96 together 26%.", "These are the 8 modes with the largest shares of the heat on this mesh of 147 wavevectors, each with its number of equivalent wavevectors, its frequency, speed and lifetime, and their joint share: branch 1 at q = (0, 1/7, 0), ×2, 16 cm⁻¹, 2.6 km/s, 12 ps, 6.3%; branch 3 at q = (0, 1/7, 0), ×2, 39 cm⁻¹, 4.0 km/s, 4.8 ps, 6.0%; branch 2 at q = (1/7, 0, 0), ×2, 30 cm⁻¹, 2.9 km/s, 5.5 ps, 4.7%; branch 3 at q = (0, 0, 1/3), ×2, 33 cm⁻¹, 3.2 km/s, 4.4 ps, 4.6%; branch 2 at q = (0, 0, 1/3), ×2, 25 cm⁻¹, 2.6 km/s, 5.9 ps, 4.0%; branch 5 at q = (0, 1/7, −1/3), ×2, 60 cm⁻¹, 4.1 km/s, 2.3 ps, 3.5%; branch 1 at q = (0, 0, 1/3), ×2, 23 cm⁻¹, 2.5 km/s, 4.2 ps, 2.6%; branch 2 at q = (1/7, −1/7, 0), ×2, 33 cm⁻¹, 2.2 km/s, 3.2 ps, 1.4%. The modes nearest Γ also stand for the longer waves that the mesh misses, so their shares, and those of the lowest frequencies, depend on the mesh. The four-phonon rates are sampled at random, so the lifetime and share of a mode that is scattered mostly that way can be far off.", "It would be 40% higher without four-phonon scattering, the same with one isotope of each element, and the same by relaxation times, which treat every collision as resisting the flow. Tunnelling between modes gives 74% of it, or 0.98 W/(m K), which is left out of the shares of the heat above. Our own correction for the longest sound waves, which phono3py's mesh samples poorly, gives 5% of the conductivity. In grains of 100 nm, whose walls scatter every phonon, it is 1.30 W/(m K), or 98% as much. That includes 0.98 W/(m K) of tunnelling, which was calculated again with the walls' scattering added to the modes' widths. Of the heat in those grains, tunnelling aside, half is carried below 53 cm⁻¹ and nine tenths below 179, and the lowest three branches carry 54%. Tunnelling isn't calculated again for the mean values without four-phonon scattering and with one isotope of each element, but is held at 0.98 W/(m K).", "By the fitted force constants, the lowest optical mode at Γ is 55 cm⁻¹, moving the atoms mostly along b, with 70% of its kinetic energy on N (15% on N4 and 13% on N1) and 26% on C (12% on C3); and the lowest mode of the waves that double the cell, at q = (0, 0, 1/2), is 31 cm⁻¹, moving the atoms mostly along b, with 77% of its kinetic energy on N (13% on N5 and 12% on N9) and 21% on C. Under 40 cm⁻¹ the fit can be off by tens of cm⁻¹, and can hide a weak instability. A mode can be low because its atoms are heavy, so these shares needn't show which atom is held most loosely.", "At 300 K its phonons are strongly damped. Heat then also shifts their frequencies, which is left out, and can change the value by a third or more. The widths and the four-phonon share may be too high, and the conductivity too low, since the crystal has stiff bonds, with phonons up to 3401 cm⁻¹, and where such bonds swing, as in a molecular ion, this method can overstate four-phonon scattering. Hydrogen's zero-point motion is large, and its effect on the force constants is left out. In our test, r²SCAN gave LiH 1.5 times its measured conductivity, and NaH 3 times a pressed pellet's.", "A separate calculation of its harmonic spectrum, by frozen waves, found no imaginary mode at its own wavevectors."]}, "run_times": {"this_property": ["Drawing of randomly displaced supercells: 7 s on 4 vCPUs (AMD EPYC).", "r²SCAN+rVV10 single point, 146 runs: from 3 s (102 atoms, 2 k-points) to 34 s (170 atoms, 6 k-points) on 16 vCPUs, summing to 26 min.", "r²SCAN DFPT permittivity and Born charges with their ground state (34 atoms, 32 k-points, further k-points of its own for the field's response): 29 s on 16 vCPUs (Intel Xeon).", "phono3py and FourPhonon, phonon Boltzmann transport with three-phonon scattering and randomly sampled four-phonon processes, after a fit of force constants to given forces (34 atoms, 147 three-phonon q-points): 34 min on 32 vCPUs (Intel Xeon).", "Together these used 25 vCPU-hours."]}}